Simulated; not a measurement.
{"material": "amorphous Be₀.₅Si₀.₅O₁.₀₉N₀.₂₇ on monolayer MoS₂", "family": "amorphous insulators on monolayer channels", "design": {"channel": "MoS2", "host": "Be", "guest": "Si", "share": 0.5, "nitrogen": 0.2}, "what": "one periodic stack of amorphous Be₀.₅Si₀.₅O₁.₀₉N₀.₂₇ and monolayer MoS₂, with two interfaces", "formula": "Be31Mo12H8N18O70S24Si31", "method": "A stack is periodic, with one perfect trigonal prismatic sheet of 12 formula units between the two faces of a film of the insulator. The film was melted and quenched alone by the learned potential PET-MAD, with every mass set to 25 u, and four hydrogens on each face, which extra anions balance (two H₂O in an oxide). Restraints kept it within 21 Å, the anions apart, and each hydrogen on an anion near its face. That potential, with D3's dispersion, laid the sheet on the film and set the stack's height. Then r²SCAN+rVV10 relaxed its atoms for up to about eight steps at Γ, and r²SCAN at one other k-point lined up the sheet and the film's middle by the potentials at their atoms. The insulator's edges are medians over 6 cells of the glass alone, which PET-MAD quenched and r²SCAN relaxed. They are from PBE0 with 1/ε∞ of exact exchange, in one snapshot of PET-MAD's zero-point and 300 K vibrations. The sheet is cut from the 2H crystal, as r²SCAN+rVV10 relaxes that. Its edges are the free sheet's in HSE06, each moved as spin–orbit coupling moves r²SCAN's. The code is our DFT code, but for the crystal, the spin–orbit shifts and the glass's ε∞, which are VASP's.", "check_against_measurements": {"summary": "This method failed its check, against 20 barriers for holes by photoemission on MoS₂ and WS₂ of one or more layers. A change of insulator was 1.31 eV off (root mean square), where 0.5 was allowed and predicting no change gives 1.28. The values were 1.0 eV off, and the worst, one each of TiO₂ and ZnO, 2.5 eV. Three changes of channel on silica were 0.95 eV off, against 0.57. Six conduction edges by internal photoemission were from 0.4 eV too low to 1.4 eV too high. These figures are from before hydrogen was tethered to the anions in the melt. The channel's gap, which the barrier for electrons subtracts, is unchecked, as are the density, the permittivity and the bonds.", "properties": {}}, "caveats": ["The barriers rest on the dipoles of the film's faces, which the potential and the assumed amount of hydrogen set, and the standard errors leave that out. The potential feels no long-range field, and nothing keeps a film unpolarised. So a stack's barriers are for the film's middle, between faces whose own can differ by 2 eV. An insulator that is grown on a sheet may meet it quite differently, and its screening of the sheet's gap isn't included.", "A stack has a gap if r²SCAN gives it over 0.3 eV at its one k-point. The others are averaged in, and the mean is unsound if they are the majority.", "By our own rule, a cell is partly crystallised if its cations' strongest Bragg peak is over half a perfect crystal's. Glassy ones have 0.15 to 0.4 of it, and some lie between.", "The hybrid's gaps of these glasses can miss those of real films by about 2 eV either way. Silica's is 9.9 eV against a measured 8.9 (Afanas'ev and Stesmans, 2000).", "The quick quench leaves defects in some films, such as molecules of water, or silicon with under four anions."], "against_photoemission": "This very pair wasn't compared. In the check's SiO₂ on monolayer MoS₂, the insulator's conduction edge over the channel's valence edge is 1.41 eV above one group's measured value. In the check's SiO₂ on multilayer MoS₂, the insulator's conduction edge over the channel's valence edge is 0.97 eV above one group's measured value. Nitrogen moves the valence edge, and this design may miss by another amount.", "this_stack": {"electron_barrier_ev": 3.735, "hole_barrier_ev": 1.576, "r2scan_gap_at_one_k_point_ev": 1.198}, "mean_of_all_stacks": {"electron_barrier_ev": 2.766, "hole_barrier_ev": 2.542, "percent_with_a_gap": 87.5}, "partly_crystallised": false, "strongest_bragg_peak_of_the_cations": 0.158, "closest_pair_across_without_hydrogen": {"atoms": "S–N", "angstrom": 3.06}, "hydrogens_on_no_anion": 0, "oxygens_with_two_or_more_hydrogens": 1, "silicons_with_under_four_anions": 0, "quench_ps": 14.7, "structure_from_learned_potential": {"lattice_angstrom": [[11.0, 0.0, 0.0], [-5.5, 9.526, 0.0], [0.0, 0.0, 26.065]], "sites_fractional": [["Mo", 0.1705, 0.666, 0.048], ["S", 0.8386, 0.3336, 0.9879], ["S", 0.8391, 0.3342, 0.1073], ["Mo", 0.3384, 0.0007, 0.0481], ["S", 0.0057, 0.6673, 0.9881], ["S", 0.0048, 0.6669, 0.1076], ["Mo", 0.1715, 0.1668, 0.0478], ["S", 0.8396, 0.8345, 0.9879], ["S", 0.838, 0.8337, 0.1072], ["Mo", 0.3381, 0.4995, 0.0472], ["S", 0.0054, 0.1668, 0.988], ["S", 0.0051, 0.1675, 0.1073], ["Mo", 0.5053, 0.8336, 0.0479], ["S", 0.1713, 0.5004, 0.9877], ["S", 0.1713, 0.4999, 0.1071], ["Mo", 0.5057, 0.3341, 0.0477], ["S", 0.1709, 0.0003, 0.9888], ["S", 0.1714, 0.0006, 0.1074], ["Mo", 0.6729, 0.667, 0.0471], ["S", 0.3386, 0.3325, 0.9878], ["S", 0.3386, 0.3335, 0.1072], ["Mo", 0.8389, 0.0007, 0.0477], ["S", 0.5054, 0.6672, 0.9876], ["S", 0.5061, 0.6664, 0.1065], ["Mo", 0.6722, 0.1679, 0.0479], ["S", 0.3372, 0.8313, 0.9895], ["S", 0.3378, 0.8333, 0.1076], ["Mo", 0.839, 0.5004, 0.0477], ["S", 0.5064, 0.1687, 0.989], ["S", 0.5057, 0.1687, 0.1074], ["Mo", 0.005, 0.8332, 0.0479], ["S", 0.673, 0.5002, 0.9881], ["S", 0.6723, 0.5012, 0.1072], ["Mo", 0.0049, 0.3332, 0.0474], ["S", 0.6718, 0.0009, 0.9882], ["S", 0.6722, 0.0012, 0.1075], ["Si", 0.6102, 0.6132, 0.5753], ["O", 0.302, 0.4756, 0.4905], ["Be", 0.9739, 0.3904, 0.8384], ["Be", 0.2896, 0.8788, 0.8434], ["O", 0.8099, 0.7216, 0.4856], ["O", 0.4569, 0.8054, 0.7359], ["O", 0.5966, 0.8214, 0.6512], ["Si", 0.9714, 0.7652, 0.7974], ["O", 0.8724, 0.2415, 0.5903], ["N", 0.2685, 0.8788, 0.7006], ["O", 0.0126, 0.1532, 0.5316], ["Be", 0.6246, 0.4924, 0.4037], ["N", 0.3412, 0.7377, 0.8309], ["Be", 0.3134, 0.7561, 0.7009], ["O", 0.3487, 0.5142, 0.2081], ["O", 0.1091, 0.9693, 0.656], ["O", 0.7303, 0.2927, 0.6613], ["Be", 0.8581, 0.4182, 0.2938], ["N", 0.3686, 0.9923, 0.8913], ["Be", 0.1968, 0.8108, 0.4517], ["N", 0.1176, 0.7814, 0.8251], ["O", 0.085, 0.0018, 0.3418], ["O", 0.7616, 0.5259, 0.4335], ["Be", 0.9898, 0.8799, 0.6163], ["N", 0.5601, 0.0227, 0.4644], ["O", 0.3018, 0.7739, 0.4241], ["Be", 0.5215, 0.3261, 0.7451], ["Si", 0.7187, 0.0588, 0.441], ["N", 0.5917, 0.4802, 0.8585], ["Be", 0.9918, 0.0507, 0.6599], ["O", 0.9206, 0.5047, 0.6051], ["N", 0.4499, 0.603, 0.5776], ["O", 0.3709, 0.0985, 0.4273], ["O", 0.4475, 0.3778, 0.2748], ["N", 0.715, 0.0682, 0.375], ["O", 0.1706, 0.6844, 0.57], ["O", 0.6831, 0.7823, 0.5539], ["Be", 0.4056, 0.0995, 0.8428], ["Si", 0.3123, 0.8551, 0.5609], ["O", 0.993, 0.2725, 0.8624], ["O", 0.4948, 0.8076, 0.2105], ["O", 0.6025, 0.4272, 0.6935], ["O", 0.2153, 0.057, 0.752], ["Be", 0.0474, 0.3094, 0.3094], ["Be", 0.6713, 0.5588, 0.4838], ["Be", 0.5471, 0.9525, 0.2334], ["O", 0.4301, 0.6054, 0.2889], ["Be", 0.9763, 0.188, 0.5837], ["O", 0.8292, 0.0614, 0.7927], ["O", 0.8749, 0.2079, 0.4518], ["Be", 0.1283, 0.3487, 0.6507], ["O", 0.5466, 0.5388, 0.4449], ["Si", 0.4881, 0.3199, 0.5541], ["Be", 0.1427, 0.3052, 0.8518], ["O", 0.338, 0.3198, 0.5591], ["N", 0.2047, 0.0281, 0.2401], ["Be", 0.1235, 0.7542, 0.7237], ["Be", 0.6061, 0.5588, 0.6786], ["O", 0.1177, 0.5286, 0.8468], ["O", 0.6518, 0.0127, 0.2754], ["Be", 0.2381, 0.9487, 0.6497], ["O", 0.0522, 0.0989, 0.4371], ["Si", 0.7195, 0.4588, 0.826], ["O", 0.0476, 0.7586, 0.4334], ["Be", 0.072, 0.951, 0.7155], ["Si", 0.8543, 0.9461, 0.7675], ["Si", 0.5669, 0.7662, 0.7108], ["O", 0.1616, 0.8242, 0.3017], ["Si", 0.3751, 0.6652, 0.2313], ["N", 0.7815, 0.9598, 0.4702], ["O", 0.9163, 0.8752, 0.8082], ["O", 0.473, 0.048, 0.2251], ["O", 0.308, 0.4414, 0.8569], ["Si", 0.9407, 0.1114, 0.4769], ["Si", 0.5779, 0.2806, 0.6655], ["O", 0.2673, 0.2416, 0.3786], ["Be", 0.8609, 0.1963, 0.3548], ["Be", 0.4328, 0.8559, 0.4663], ["Be", 0.4497, 0.7371, 0.6188], ["Be", 0.4339, 0.8609, 0.7903], ["O", 0.1878, 0.6212, 0.3405], ["Si", 0.17, 0.6659, 0.8091], ["N", 0.3878, 0.3614, 0.768], ["N", 0.6146, 0.4892, 0.54], ["Si", 0.3113, 0.4516, 0.5538], ["Be", 0.9586, 0.2008, 0.8052], ["O", 0.7075, 0.8192, 0.7433], ["Be", 0.5163, 0.7548, 0.5398], ["O", 0.519, 0.2737, 0.6086], ["O", 0.9833, 0.7662, 0.5832], ["Si", 0.9041, 0.6566, 0.4614], ["N", 0.4089, 0.6186, 0.3883], ["Si", 0.5341, 0.6558, 0.3422], ["O", 0.0573, 0.1966, 0.6359], ["O", 0.0091, 0.1954, 0.352], ["O", 0.6288, 0.3399, 0.7867], ["Be", 0.7719, 0.8351, 0.5008], ["Be", 0.7294, 0.8259, 0.6212], ["Si", 0.2516, 0.1934, 0.7881], ["O", 0.4823, 0.2082, 0.5126], ["O", 0.4985, 0.5933, 0.7075], ["O", 0.2344, 0.6678, 0.2442], ["O", 0.8824, 0.9288, 0.6245], ["N", 0.4667, 0.1738, 0.709], ["O", 0.351, 0.091, 0.3267], ["O", 0.9711, 0.5642, 0.2777], ["O", 0.9454, 0.5858, 0.5085], ["O", 0.4456, 0.851, 0.3381], ["Si", 0.4269, 0.5857, 0.4519], ["O", 0.3104, 0.6773, 0.6506], ["O", 0.9804, 0.3487, 0.7746], ["N", 0.3091, 0.9028, 0.4995], ["Si", 0.1929, 0.9826, 0.3041], ["N", 0.3407, 0.2049, 0.8438], ["O", 0.1857, 0.4421, 0.5924], ["Si", 0.3779, 0.1853, 0.3782], ["Si", 0.5805, 0.4107, 0.3125], ["O", 0.8397, 0.6076, 0.8048], ["O", 0.0055, 0.7872, 0.7346], ["O", 0.6547, 0.8138, 0.335], ["O", 0.6847, 0.6506, 0.6316], ["O", 0.533, 0.3299, 0.3702], ["Si", 0.4415, 0.0697, 0.4786], ["Si", 0.9948, 0.6353, 0.5665], ["Si", 0.4219, 0.3841, 0.8363], ["O", 0.1167, 0.2077, 0.8031], ["Be", 0.284, 0.5777, 0.8531], ["O", 0.3081, 0.9605, 0.6], ["O", 0.6143, 0.5614, 0.3431], ["O", 0.9094, 0.3175, 0.3134], ["N", 0.1433, 0.6205, 0.7435], ["O", 0.006, 0.3985, 0.6711], ["Si", 0.0966, 0.1302, 0.3784], ["O", 0.4479, 0.8314, 0.5701], ["O", 0.8236, 0.4065, 0.8581], ["O", 0.4803, 0.7375, 0.4808], ["Be", 0.3596, 0.4583, 0.7285], ["O", 0.1853, 0.3483, 0.2814], ["Si", 0.8723, 0.3499, 0.629], ["Si", 0.3407, 0.4371, 0.2633], ["O", 0.9671, 0.0093, 0.7203], ["O", 0.2085, 0.4168, 0.7089], ["Si", 0.08, 0.4471, 0.7288], ["Si", 0.6217, 0.9475, 0.3318], ["Si", 0.3306, 0.7177, 0.3717], ["O", 0.7007, 0.3919, 0.29], ["Si", 0.3567, 0.0253, 0.7382], ["Be", 0.2098, 0.592, 0.6078], ["N", 0.405, 0.9938, 0.796], ["Si", 0.1293, 0.6658, 0.2902], ["H", 0.1289, 0.957, 0.2166], ["H", 0.5158, 0.1214, 0.2508], ["H", 0.2172, 0.1235, 0.2314], ["H", 0.3734, 0.0255, 0.2227], ["H", 0.4416, 0.9721, 0.9061], ["H", 0.7775, 0.3368, 0.8846], ["H", 0.3174, 0.006, 0.9208], ["H", 0.6181, 0.5601, 0.8834]]}, "structure_after_r2scan": {"lattice_angstrom": [[11.0, 0.0, 0.0], [-5.5, 9.526, 0.0], [0.0, 0.0, 26.065]], "sites_fractional": [["Mo", 0.1766, 0.6695, 0.0492], ["S", 0.8441, 0.3366, 0.9891], ["S", 0.8449, 0.3371, 0.1091], ["Mo", 0.3446, 0.0038, 0.049], ["S", 0.0107, 0.6697, 0.9889], ["S", 0.0105, 0.6701, 0.1091], ["Mo", 0.1774, 0.1706, 0.0488], ["S", 0.8446, 0.8373, 0.9888], ["S", 0.8441, 0.8366, 0.1088], ["Mo", 0.3441, 0.5033, 0.0486], ["S", 0.0107, 0.17, 0.9888], ["S", 0.0111, 0.1704, 0.1089], ["Mo", 0.5111, 0.8365, 0.0494], ["S", 0.1772, 0.5035, 0.9887], ["S", 0.1773, 0.5031, 0.1087], ["Mo", 0.5112, 0.3378, 0.0488], ["S", 0.1767, 0.0034, 0.9893], ["S", 0.1772, 0.0036, 0.1085], ["Mo", 0.6781, 0.6703, 0.0485], ["S", 0.3443, 0.337, 0.9886], ["S", 0.3441, 0.3369, 0.1086], ["Mo", 0.8445, 0.0036, 0.049], ["S", 0.5109, 0.6705, 0.9887], ["S", 0.5114, 0.6691, 0.1081], ["Mo", 0.678, 0.1706, 0.0494], ["S", 0.3437, 0.8347, 0.9902], ["S", 0.3436, 0.8368, 0.1091], ["Mo", 0.8444, 0.5035, 0.0491], ["S", 0.5125, 0.172, 0.9896], ["S", 0.5111, 0.1716, 0.1088], ["Mo", 0.0104, 0.8362, 0.0489], ["S", 0.6786, 0.5037, 0.9889], ["S", 0.6777, 0.504, 0.1089], ["Mo", 0.0108, 0.3365, 0.0488], ["S", 0.6772, 0.0036, 0.9893], ["S", 0.6778, 0.0036, 0.1092], ["Si", 0.6096, 0.6132, 0.5755], ["O", 0.301, 0.4769, 0.4905], ["Be", 0.973, 0.3899, 0.8376], ["Be", 0.2913, 0.879, 0.8424], ["O", 0.8101, 0.7254, 0.4847], ["O", 0.456, 0.8061, 0.7355], ["O", 0.5955, 0.8218, 0.6511], ["Si", 0.972, 0.7667, 0.7969], ["O", 0.8723, 0.2503, 0.5885], ["N", 0.2667, 0.8782, 0.7002], ["O", 0.019, 0.1754, 0.5279], ["Be", 0.6237, 0.4927, 0.4046], ["N", 0.3392, 0.738, 0.8306], ["Be", 0.3149, 0.7593, 0.6999], ["O", 0.3441, 0.5057, 0.2097], ["O", 0.1085, 0.9709, 0.6555], ["O", 0.7301, 0.2948, 0.662], ["Be", 0.8573, 0.4144, 0.2998], ["N", 0.3707, 0.9936, 0.8906], ["Be", 0.1986, 0.8143, 0.4508], ["N", 0.1177, 0.783, 0.8249], ["O", 0.085, 0.9924, 0.3424], ["O", 0.7623, 0.5285, 0.4333], ["Be", 0.9899, 0.8833, 0.6156], ["N", 0.5606, 0.025, 0.466], ["O", 0.3047, 0.7783, 0.423], ["Be", 0.517, 0.3253, 0.7433], ["Si", 0.7138, 0.0539, 0.4406], ["N", 0.5909, 0.4813, 0.8568], ["Be", 0.9881, 0.0532, 0.659], ["O", 0.9166, 0.5104, 0.6056], ["N", 0.449, 0.6025, 0.5776], ["O", 0.3658, 0.0888, 0.4262], ["O", 0.4423, 0.3721, 0.2766], ["N", 0.7082, 0.0596, 0.3754], ["O", 0.1684, 0.6852, 0.5704], ["O", 0.6818, 0.7822, 0.5538], ["Be", 0.4047, 0.0996, 0.8417], ["Si", 0.3116, 0.8552, 0.5611], ["O", 0.9907, 0.2715, 0.8619], ["O", 0.4925, 0.7995, 0.2104], ["O", 0.5958, 0.4251, 0.6914], ["O", 0.2135, 0.0559, 0.7518], ["Be", 0.0399, 0.3031, 0.3145], ["Be", 0.6725, 0.562, 0.4838], ["Be", 0.5433, 0.9445, 0.2329], ["O", 0.4277, 0.6016, 0.2896], ["Be", 0.9781, 0.1992, 0.5814], ["O", 0.8254, 0.0593, 0.793], ["O", 0.8804, 0.2076, 0.4409], ["Be", 0.1257, 0.3502, 0.6499], ["O", 0.5463, 0.5391, 0.4453], ["Si", 0.4885, 0.3214, 0.5532], ["Be", 0.1407, 0.3048, 0.8509], ["O", 0.3388, 0.3216, 0.5599], ["N", 0.2037, 0.0252, 0.2402], ["Be", 0.1217, 0.7539, 0.7232], ["Be", 0.6048, 0.5601, 0.6784], ["O", 0.1153, 0.5282, 0.8468], ["O", 0.6512, 0.0092, 0.2736], ["Be", 0.2376, 0.9501, 0.6494], ["O", 0.0521, 0.0901, 0.4373], ["Si", 0.7181, 0.459, 0.8241], ["O", 0.0489, 0.7617, 0.4328], ["Be", 0.0711, 0.9521, 0.7148], ["Si", 0.8528, 0.9461, 0.767], ["Si", 0.5659, 0.7664, 0.7107], ["O", 0.1595, 0.8185, 0.2998], ["Si", 0.3731, 0.6582, 0.2324], ["N", 0.7843, 0.9683, 0.4734], ["O", 0.9157, 0.8761, 0.8078], ["O", 0.4662, 0.0364, 0.2242], ["O", 0.3055, 0.441, 0.8562], ["Si", 0.945, 0.1166, 0.4743], ["Si", 0.5754, 0.279, 0.6641], ["O", 0.265, 0.2349, 0.378], ["Be", 0.8657, 0.1995, 0.3693], ["Be", 0.4324, 0.8567, 0.467], ["Be", 0.4483, 0.7361, 0.6189], ["Be", 0.4348, 0.8615, 0.7901], ["O", 0.1868, 0.6196, 0.3411], ["Si", 0.1673, 0.6653, 0.809], ["N", 0.3845, 0.3601, 0.767], ["N", 0.6161, 0.4907, 0.5397], ["Si", 0.31, 0.4519, 0.5538], ["Be", 0.9562, 0.1989, 0.8047], ["O", 0.7064, 0.8174, 0.7432], ["Be", 0.5155, 0.755, 0.5401], ["O", 0.5215, 0.2702, 0.6063], ["O", 0.9835, 0.7716, 0.5812], ["Si", 0.905, 0.66, 0.4609], ["N", 0.4093, 0.6192, 0.3886], ["Si", 0.5335, 0.6547, 0.3426], ["O", 0.0533, 0.1984, 0.6344], ["O", 0.0044, 0.1817, 0.3526], ["O", 0.6275, 0.3423, 0.7841], ["Be", 0.7726, 0.8383, 0.5021], ["Be", 0.7283, 0.8271, 0.6211], ["Si", 0.2489, 0.1922, 0.7876], ["O", 0.4775, 0.2114, 0.5098], ["O", 0.4965, 0.5935, 0.7071], ["O", 0.2326, 0.6619, 0.2442], ["O", 0.8812, 0.9311, 0.6233], ["N", 0.4629, 0.1726, 0.7074], ["O", 0.3516, 0.0871, 0.3259], ["O", 0.9691, 0.5548, 0.2778], ["O", 0.9453, 0.5884, 0.5081], ["O", 0.4444, 0.8459, 0.3354], ["Si", 0.4269, 0.5867, 0.4523], ["O", 0.3091, 0.6769, 0.6505], ["O", 0.9785, 0.3466, 0.7738], ["N", 0.3089, 0.9019, 0.4995], ["Si", 0.1933, 0.9771, 0.3038], ["N", 0.3398, 0.2051, 0.8431], ["O", 0.1843, 0.4436, 0.5919], ["Si", 0.3763, 0.1795, 0.3778], ["Si", 0.5774, 0.4069, 0.3138], ["O", 0.8418, 0.6084, 0.8052], ["O", 0.0035, 0.7874, 0.734], ["O", 0.655, 0.8111, 0.3332], ["O", 0.685, 0.6524, 0.6318], ["O", 0.53, 0.3262, 0.3715], ["Si", 0.4394, 0.0694, 0.4787], ["Si", 0.9941, 0.639, 0.5662], ["Si", 0.4205, 0.384, 0.835], ["O", 0.1135, 0.2055, 0.8028], ["Be", 0.2822, 0.5772, 0.8521], ["O", 0.3077, 0.9616, 0.5997], ["O", 0.6115, 0.5581, 0.3438], ["O", 0.9104, 0.3214, 0.3251], ["N", 0.1396, 0.6196, 0.7438], ["O", 0.0058, 0.4025, 0.6701], ["Si", 0.0951, 0.1206, 0.3783], ["O", 0.4464, 0.8307, 0.5702], ["O", 0.8179, 0.3997, 0.8557], ["O", 0.4818, 0.7395, 0.4808], ["Be", 0.3574, 0.4578, 0.7275], ["O", 0.1797, 0.3488, 0.2851], ["Si", 0.8707, 0.3553, 0.6287], ["Si", 0.3343, 0.4311, 0.2657], ["O", 0.9654, 0.0109, 0.7197], ["O", 0.2061, 0.4167, 0.7082], ["Si", 0.0781, 0.4475, 0.7284], ["Si", 0.6218, 0.9451, 0.3301], ["Si", 0.331, 0.7178, 0.3712], ["O", 0.7003, 0.3904, 0.2926], ["Si", 0.3556, 0.0247, 0.7377], ["Be", 0.2066, 0.5921, 0.6082], ["N", 0.4061, 0.9946, 0.7955], ["Si", 0.1272, 0.6592, 0.2902], ["H", 0.1235, 0.9575, 0.2174], ["H", 0.5107, 0.1142, 0.2481], ["H", 0.2234, 0.1234, 0.2319], ["H", 0.3664, 0.0131, 0.2222], ["H", 0.4444, 0.9733, 0.9048], ["H", 0.7623, 0.3125, 0.8739], ["H", 0.3172, 0.0043, 0.92], ["H", 0.619, 0.5666, 0.8791]]}, "definitions": "The barrier for holes is the channel's valence edge less the insulator's, and that for electrons is the insulator's conduction edge less the channel's. By our own rule, the glass's valence edge passes over one filled level for every 20 anions, which in oxides usually puts it 0.2 to 0.7 eV under the highest, and with nitrogen can put it further. Its conduction edge passes over up to as many empty levels that are spread over fewer than ten atoms.", "run_times": ["r²SCAN and HSE06 on the channel in our DFT code, 2 runs (3 to 12 atoms): 8 to 30 s each on 16 vCPUs (AMD EPYC, Intel Xeon).", "melt, quench and vibrations of the glass with PET-MAD, 6 runs (132 atoms): 3,693 to 4,147 s each on 4 vCPUs (AMD EPYC).", "r²SCAN relaxation of the glass in our DFT code, 6 runs (132 atoms): 195 to 330 s each on 16 vCPUs (AMD EPYC, Intel Xeon).", "levels of the glass in our DFT code, once with HSE06 and twice with dielectric-dependent PBE0, 6 runs (132 atoms): 140 to 276 s each on 16 vCPUs (AMD EPYC, Intel Xeon).", "melt and quench of the film with PET-MAD, 16 runs (158 atoms): 1,900 to 3,773 s each on 4 vCPUs (AMD EPYC, Intel Xeon).", "relaxation of the sheet on the film with PET-MAD and D3, 16 runs (194 atoms): 597 to 996 s each on 4 vCPUs (AMD EPYC).", "r²SCAN+rVV10 relaxation of the stack in our DFT code, 16 runs (194 atoms): 61 to 322 s each on 16 vCPUs (AMD EPYC, Intel Xeon)."]}